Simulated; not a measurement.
{"formula": "YPd14In", "space_group": "P4/mmm", "property": "electric field gradients and quadrupole couplings", "method": {"name": "r²SCAN", "program": "our DFT code", "known_error": "In our tests on 74 crystals, 83 quadrupole couplings of various elements lay typically 10% from the measured ones, and within 25% four times in five, though small ones can be far off."}, "notes": ["The gradients are for atoms at rest. Vzz is the tensor's principal value of largest size. A coupling is the size of eQVzz/h, for the isotope's tabulated quadrupole moment Q (Stone, IAEA, INDC(NDS)-0833, 2021). A site's number counts its element's sites in the structure's order.", "Spin–orbit coupling is left out, which can move the gradients at and beside In. In our tests it moved some heavy elements' by next to nothing, and Bi's in Bi₂Se₃ by over half."], "caution": "Some of these results are doubtful; see the notes after them.", "values": {"sites": {"Y": {"Vzz_1e21_V_per_m2": -1.11, "asymmetry": 0.0}, "Pd1": {"Vzz_1e21_V_per_m2": -2.64, "asymmetry": 0.0, "isotope": "105Pd", "quadrupole_coupling_size_MHz": 42.1, "highest_NQR_line_MHz": 12.6}, "Pd2": {"Vzz_1e21_V_per_m2": -4.05, "asymmetry": 0.0, "isotope": "105Pd", "quadrupole_coupling_size_MHz": 64.7, "highest_NQR_line_MHz": 19.4}, "Pd3": {"Vzz_1e21_V_per_m2": null}, "Pd4": {"Vzz_1e21_V_per_m2": 8.56, "asymmetry": 0.66, "isotope": "105Pd", "quadrupole_coupling_size_MHz": 137, "highest_NQR_line_MHz": 38.3}, "Pd5": {"Vzz_1e21_V_per_m2": 2.43, "asymmetry": 0.96, "isotope": "105Pd", "quadrupole_coupling_size_MHz": 38.8, "highest_NQR_line_MHz": 10.4}, "In": {"Vzz_1e21_V_per_m2": -0.49, "asymmetry": 0.0, "Vzz_axis": "along c", "isotope": "115In", "quadrupole_coupling_size_MHz": 9.23, "highest_NQR_line_MHz": 1.54}}}, "structure": {"cell": {"a": 5.634, "c": 7.935}, "sites": [["Y", "1a", 0, 0, 0], ["Pd", "1b", 0, 0, 0.5], ["Pd", "1d", 0.5, 0.5, 0.5], ["Pd", "2e", 0, 0.5, 0.5], ["Pd", "2f", 0, 0.5, 0], ["Pd", "8r", 0.2515, 0.2515, 0.2557], ["In", "1c", 0.5, 0.5, 0]], "relaxed_in": "r²SCAN", "starting_structure": "a calculated one from the Alexandria database"}, "ground_state": {"method": "r²SCAN", "program": "our DFT code", "energy_above_hull_meV_per_atom": 20, "magnetic_order": "none"}, "notes_on_the_results": {"notes": ["In 10²¹ V/m², Vzz comes out as +0.29 (asymmetry 0.92) at Pd3. That isn't given as a value, since it changes much with the k-points.", "By Löwdin's projections, In's p orbital along the axis of Vzz holds 0.71 electrons, and the two across it 0.70 each on average. These counts move charge from anions to cations, so they compare only between sites with like neighbours, and to about 0.03 electron. In our tests an imbalance of under 0.2 electron followed the gradient poorly.", "The gradient at Pd1, Pd2, Pd4 and Pd5 is what is left of large parts that cancel. In our repeats of gradients over 0.3 × 10²¹ V/m² that passed our other checks, our DFT code's and VASP's sizes differed by over a quarter at 3 of 36 sites of Pd and 12 of 55 of Pt.", "At Y, Pd1, Pd2, Pd4 and Pd5, a coarser mesh of k-points may change the gradient by up to a quarter, or by 0.04 × 10²¹ V/m² where it is small.", "Where the asymmetry is near 1, Vzz's sign and axis say little."]}, "run_times": {"this_property": ["Our DFT code, r²SCAN single point with electric field gradients (16 atoms, 720 k-points): 15 s on 16 vCPUs (AMD EPYC).", "Our DFT code, r²SCAN single point with electric field gradients (16 atoms, 392 k-points): 54 s on 4 vCPUs (Intel Xeon).", "Our DFT code, r²SCAN single point (16 atoms, 864 k-points): 47 s on 16 vCPUs (Intel Xeon).", "Together these used 20 vCPU-minutes."]}}